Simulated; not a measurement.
{"formula": "La3AlCrS7", "space_group": "P2_1", "property": "piezoelectric response", "method": {"name": "r²SCAN, from the Berry phases and stresses of strained cells, the Born charges and the vibrations at Γ, at 0 K, with those charges from Berry phases, and with the electronic permittivity in PBEsol+U (U = 2.8 eV on Cr), in its magnetic order", "program": "dft", "known_error": "In our tests of r²SCAN on three crystals like wurtzite, d₃₃ was 2 to 20% from the measured one, and a soft crystal's coefficients, or those whose electrons' and atoms' parts largely cancel, can be much further off; none of those tests was on a magnet."}, "notes": ["The coefficients are the independent ones of one domain, in Voigt's notation, with x along a and y in the plane of a and b. e is for a held strain, and d for a free crystal.", "The remaining notes are on the crystal's structure and ground state.", "r²SCAN can choose the wrong magnetic order, or give one to a crystal that really has none."], "caution": "Some of these results are doubtful; see the notes after them.", "values": {"largest_longitudinal_e_C_per_m2": 1.04, "largest_longitudinal_d_pC_per_N": 29.6, "largest_shear_d_pC_per_N": 33.3, "size_of_hydrostatic_d_pC_per_N": 5.0, "largest_longitudinal_g_mV_m_per_N": 114, "largest_thickness_coupling_k2_percent": 6.2, "largest_shear_thickness_coupling_k2_percent": 8.8, "largest_clamped_film_e31f_C_per_m2": 1.11, "largest_harvesting_figure_GPa": 5.3, "e_C_per_m2": {"e14": 0.11, "e16": 0.08, "e21": 0.47, "e22": -1.04, "e23": 0.3, "e25": -0.02, "e34": 0.11, "e36": -0.06}, "d_pC_per_N": {"d14": 3.2, "d16": 2.7, "d21": 12.9, "d22": -29.6, "d23": 11.7, "d25": -0.9, "d34": 3.4, "d36": -2.0}, "elastic_constants_GPa": {"C11": 107, "C12": 46.1, "C13": 39.9, "C22": 74.9, "C23": 50.0, "C33": 109, "C44": 33.9, "C55": 36.1, "C66": 31.1, "C15": 0.8, "C25": -0.1, "C35": -0.5, "C46": 0.2}}, "structure": {"cell": {"a": 10.283, "b": 6.082, "c": 17.649, "beta": 90.1}, "sites": [["La", "2a", 0.0046, 0, 0.131], ["La", "2a", 0.0548, 0.4975, 0.3178], ["La", "2a", 0.2017, 0.4884, 0.5634], ["La", "2a", 0.3012, 0.9906, 0.9368], ["La", "2a", 0.4429, 0.9922, 0.1811], ["La", "2a", 0.4902, 0.4922, 0.3674], ["Al", "2a", 0.2483, 0.9126, 0.4178], ["Al", "2a", 0.2502, 0.4144, 0.0836], ["Cr", "2a", 0.2493, 0.2779, 0.7512], ["Cr", "2a", 0.2503, 0.7775, 0.7497], ["S", "2a", 0.0598, 0.4958, 0.7077], ["S", "2a", 0.0611, 0.7654, 0.4606], ["S", "2a", 0.0922, 0.9951, 0.8248], ["S", "2a", 0.0972, 0.2673, 0.0074], ["S", "2a", 0.218, 0.2694, 0.1996], ["S", "2a", 0.2233, 0.0322, 0.6392], ["S", "2a", 0.2473, 0.2773, 0.4169], ["S", "2a", 0.2471, 0.7785, 0.0834], ["S", "2a", 0.2801, 0.5316, 0.8617], ["S", "2a", 0.2818, 0.7684, 0.3022], ["S", "2a", 0.4057, 0.7684, 0.4911], ["S", "2a", 0.4098, 0.5579, 0.6786], ["S", "2a", 0.4379, 0.0584, 0.7941], ["S", "2a", 0.4391, 0.2697, 0.0425]], "relaxed_in": "r²SCAN", "starting_structure": "a calculated one from the Materials Project"}, "ground_state": {"method": "r²SCAN", "program": "dft", "energy_above_hull_meV_per_atom": 0, "magnetic_order": "ferrimagnetic", "kind_of_order_is_decided_in_this_method": false}, "notes_on_the_results": {"notes": ["Perturbation theory here doesn't take r²SCAN with spin, so the electronic permittivity, on which k² and g rest in part, is PBEsol+U's. HSE06 gave no electronic permittivity. One of its runs stopped before its end. So PBEsol stood in for HSE06, with a U of 2.8 eV on Cr. In our tests PBEsol+U's value was 8 to 34% above HSE06's in seven magnets, and 81% in one with a narrow gap, so it doesn't compare well with another crystal's in HSE06.", "The longitudinal e is largest in size along b, at −1.04 C/m². Of that, −0.16 comes from the electrons with the atoms held, and −0.88 from the atoms' shifts.", "A plate's most nearly longitudinal thickness vibration has a coupling k² of up to 6.2%, with the plate's normal along b. Along it, the static permittivity with the cell held is 24.8, and the stiffness against stretching is 75 GPa. A shear thickness vibration's k² is up to 8.8%, with the normal along (x, y, z) = (−0.54, 0.83, 0.13). Its motion is along (x, y, z) = (0.72, 0.66, −0.20), with an e of 0.65 C/m² in size and a stiffness at zero field of 21.9 GPa. The static permittivity along that normal is 22.4.", "In a film that its substrate holds in the plane, the transverse coefficient e₃₁,f, which is the charge on its faces for a stretch in the plane, is up to 1.11 C/m² in size, with the film's normal along b. With that normal, e₃₁,f is +1.11 C/m² for a stretch along (x, y, z) = (0.98, 0.00, −0.22), against +0.99 for one across that. Of the +1.11, +0.13 comes from the electrons with the atoms held, and +0.98 from the atoms' shifts, to which the vibration at 49 cm⁻¹ (69% La and 24% S, by kinetic energy) gives +0.51. The harvesting figure e₃₁,f²/ε is up to 5.3 GPa, with the normal along b, where the film's relative permittivity is 26.4.", "In size, the largest longitudinal d is 29.6 pC/N, along b. The largest voltage coefficient g of a plate with electrodes on its faces, which is d over the free crystal's permittivity, both along its normal, is 114 mV m/N, along b. The largest shear coefficient of any cut is 33.3 pC/N in size, with the field along (x, y, z) = (−0.55, 0.82, 0.16), and the shear in a plane that contains the field. The hydrostatic coefficient, which is the polarisation that an equal pressure on all sides gives, is 5.0 pC/N in size. For a field along the polar axis, in whichever sense gives the larger result, the least of the three principal strain coefficients is −13.0 pC/N.", "For comparison, the crystal was relaxed again and calculated wholly in PBEsol, with a U of 2.8 eV on Cr. Its volume there is 4.0% smaller. That gives a largest longitudinal e of 0.73 C/m² and d of 22.2 pC/N. That relaxation, and any run in PBEsol with phonons or Berry phases, count in this record's times, but not in its values.", "The remaining notes are on the crystal's structure and ground state.", "The crystal's relaxation began in space group P6_3 with 24 atoms in the primitive cell, and didn't keep that symmetry.", "The magnetic order is undecided, since the states that were compared may fill their orbitals differently. Its opposed Cr moments are equal, as in an antiferromagnet, and it counts as ferrimagnetic only because no symmetry relates their sites.", "Against the structure on which the magnetic orders were first compared, the lowest one's relaxation shifts atoms by up to 0.22 Å.", "Without a U, the gap in r²SCAN of a compound with moments on an open d shell can be several times too narrow."]}, "run_times": {"this_property": ["r²SCAN finite-difference Γ-point phonons with their ground state (48 atoms, 40 k-points, spin-polarised): 6.8 h on 16 vCPUs (AMD EPYC).", "r²SCAN single point with Berry-phase polarisation, 145 runs (48 atoms, 72 k-points, spin-polarised): 14 to 30 min each on 16 vCPUs (AMD EPYC), summing to 54 h.", "r²SCAN single point with Berry-phase polarisation, 9 runs (48 atoms, 120 k-points, spin-polarised): 17 to 36 min each on 32 vCPUs (AMD EPYC), summing to 3.7 h.", "HSE06 single point (48 atoms, 8 k-points, spin-polarised): 6.0 min on 16 vCPUs (AMD EPYC).", "HSE06 DFPT permittivity and Born charges with their ground state, unfinished (48 atoms, 8 k-points, spin-polarised): 10 h on 32 vCPUs (AMD EPYC).", "PBEsol+U single point, 4 runs (48 atoms, spin-polarised): from 31 s (12 k-points) to 1.7 min (40 k-points) on 16 vCPUs (AMD EPYC), summing to 4.4 min.", "PBEsol+U search for the lowest filling of the orbitals (48 atoms, 4 k-points, spin-polarised, light settings): 4.9 min on 4 vCPUs (AMD EPYC).", "PBEsol+U single point with band energies, 4 runs (48 atoms, 40 k-points, spin-polarised): from 3.1 min (bands at 36 k-points) to 4.0 min (bands at 47 k-points) on 16 vCPUs (AMD EPYC), summing to 14 min.", "PBEsol+U DFPT permittivity and Born charges with their ground state (48 atoms, 24 k-points, 192-point k-mesh for the field's response in a reduced basis, spin-polarised): 45 min on 32 vCPUs (Intel Xeon).", "PBEsol+U relaxation (48 atoms, 12 k-points, spin-polarised, 7 steps): 83 s on 16 vCPUs (AMD EPYC).", "PBEsol+U DFPT Γ-point phonons, permittivity and Born charges with their ground state (48 atoms, 24 k-points, 64-point k-mesh for the field's response in a reduced basis, spin-polarised): 5.1 h on 32 vCPUs (AMD EPYC).", "PBEsol+U single point with Berry-phase polarisation, 9 runs (48 atoms, 48 k-points, spin-polarised): 7.0 to 18 min each on 32 vCPUs, summing to 95 min.", "Together these used 1663 vCPU-hours."]}}